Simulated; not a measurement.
{"formula": "La3Au3Sb4", "space_group": "I-43d", "property": "core-level shift in X-ray photoemission", "of": {"line": "Au 4f", "reference": "gold, in space group 225"}, "method": {"name": "r²SCAN without spin–orbit coupling, with a core electron taken out of one atom in a supercell of 40 atoms, and the valence electrons relaxed (ΔSCF). Our own script subtracts the reference crystal's result", "program": "VASP 6.6.1, with our DFT code and pydefect 0.10.1 for a charged supercell's images", "known_error": "In our tests on 31 lines of mostly covalent crystals with a gap and no oxygen or halogen, it missed the measured shifts by 0.3 eV on average, usually too high, and by about 0.9 in diamond, AlN and ZnS, while in ionic oxides most shifts were about 1 eV too high."}, "notes": ["The hole leaves the supercell charged. The screening part includes a correction of +0.09 eV for its periodic images, with the electrons' permittivity of 22.5 that our DFT code gives in r²SCAN.", "Counted from the valence band's top, as the known error's measurements of such crystals are too, a shift tells as much of that top as of the atom's charge. Counted from the Fermi level, as most spectra are, the line would lie higher by up to that top's real distance from the conduction band. The top is r²SCAN's, whose error differs between kinds of state, so a small shift between two crystals with unlike tops may be the functional's.", "If the valence band's top is mainly of the p states of Sb, spin–orbit coupling would raise it, and the shift with it, by tenths of an eV.", "A positive shift is a higher binding energy than the reference's. The initial-state part is from the level's depth in the ground state, and the screening part is positive where the hole is screened less well than in the reference. Satellites, vibrations and surfaces are left out.", "The level's depth is from the crystal's own cell, and the screening part from two runs of the supercell with the same settings, with the hole and without. There the hole's atom is a species of its own, and the others may have softer PAW files.", "The reference was calculated at its measured structure.", "The remaining notes are on the crystal's structure and ground state.", "Without spin–orbit coupling, a narrow gap in r²SCAN+rVV10 of a compound of Sb, Te, Hg or Tl can be too wide as well as too narrow.", "With spin–orbit coupling a gap in r²SCAN+rVV10 is usually too narrow, so it needn't be nearer the real one than the gap without."], "caution": "The crystal's structure or ground state is in some doubt; see the notes after the results.", "structure": {"cell": {"a": 10.158}, "sites": [["La", "12a", 0.375, 0, 0.25], ["Au", "12b", 0.875, 0, 0.25], ["Sb", "16c", 0.0846, 0.0846, 0.0846]], "relaxed_in": "r²SCAN+rVV10", "starting_structure": "a calculated one from the Materials Project"}, "values": {"binding_energy_from_the_valence_band_top_eV": 84.68, "binding_energy_shift_eV": 0.68, "initial_state_part_eV": 0.49, "screening_part_eV": 0.19, "counted_from": "the valence band's top", "reference_counted_from": "the Fermi level"}, "ground_state": {"method": "r²SCAN+rVV10", "program": "our DFT code", "energy_above_hull_meV_per_atom": 0, "magnetic_order": "none"}, "notes_on_the_results": {"notes": ["The remaining notes are on the crystal's structure and ground state.", "The ground state's band edges weren't searched for again with spin–orbit coupling, so its gap with that may be too wide."]}, "run_times": {"this_property": ["Our DFT code, r²SCAN DFPT permittivity and Born charges with their ground state (20 atoms, 4×4×4 k-mesh, further k-points of its own for the field's response): 94 s on 16 vCPUs (AMD EPYC).", "pydefect, image-charge correction: 2 s on 4 vCPUs (AMD EPYC).", "Its runs, timed or not, include those on its reference."]}}